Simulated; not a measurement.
{"step": "O–H → bare O + H on a nearby anion", "site": "a dangling bond on O, backed by three Hf", "place": "1.4 Å into the amorphous HfO₂ from interface 2, monolayer MoS₂ over amorphous HfO₂", "stack": "amorphous HfO₂ on monolayer MoS₂", "series": ["the step X–H → bare X + H on a nearby anion (X is the site's own atom), at the dangling bonds in a stack of amorphous HfO₂ on monolayer MoS₂"], "model": "The clean cell has 198 atoms and is 12.7 × 11.0 Å in the plane. It repeats 6 Å of monolayer MoS₂ and 13 Å of amorphous HfO₂, with no vacuum. The periodic stack alternates unstrained monolayer MoS₂ with amorphous HfO₂, whose outermost O atoms are 11 Å apart, across van der Waals gaps. One S atom has a weak bond of 2.9 Å to an exposed Hf. The oxide's faces have 2.9 hydroxyl groups per nm². The oxide was melted and quenched alone, between flat walls, on the learned potential NEP89, and then annealed on the learned potential PET-MAD, while a restraint kept the film from polarising along the normal. This one was chosen from 8 that r²SCAN+rVV10 relaxed, by their energies, gaps, built-in fields and odd coordinations. r²SCAN+rVV10 aged it by keeping whichever of 252 local disturbances lowered it without ordering the glass further, and relaxed its atoms and its period. It is one model of many possible local structures.", "method": "Plane-wave PAW DFT in our DFT code, with waves that fade out about a cutoff of 510 eV and end at 561, the one k-point (¼, ¼, ¼) and 0.01 eV of Gaussian smearing. A model of springs sketched routes for this step, with its possible partners and the sides from which they meet. A learned potential followed those, and proposed 3 routes. The meta-GGA r²SCAN took a single point at each one's top, and relaxed the ends of the lowest 2, with all atoms free in a fixed lattice. It ran a climbing-image nudged elastic band of five inner images on 1 of them. The screened hybrid HSE06 then relaxed that route's ends and band again. The values in the double range-separated hybrid HISS are single points on HSE06's structures. The values in the GGA RPBE are single points on r²SCAN's structures. In this stack r²SCAN has rVV10 and HSE06 has D3(BJ), and the others have no dispersion. The periodic images of each stage's fitted dipole are removed by this study's own model of layered dielectrics. In the model that corrects for periodic images, the sheet has its bulk crystal's permittivities over one layer's spacing, and a further 0.6 Å of vacuum, with smoothed edges, parts it from the insulator on each side. That width was fitted to the far atoms' potentials in 58 charged states of such stacks with glasses, and in five with h-BN. Every functional's start, top and end were solved with a search for lower electronic states. This is one step at one site of one model, and another mechanism can be lower. The energies have no vibrations, tunnelling or temperature.", "known_errors": "Against 10 measured activation energies of H₂'s reaction with dangling bonds and of the H's loss, with zero-point terms, HSE06 was 0.35 eV off on average (16% of their size). That missed our marks, but beat predicting no change between like cases. The others' mean misses were: HISS 0.36 eV (17%), r²SCAN 0.39 eV (18%). At the Si and Ge of a channel, its barriers counted from H₂ in the gas were on average 0.33 eV too low (21%), and its energies to free an H atom 0.48 eV too high (18%). Some of the measured barriers count from H₂ dissolved in the oxide, which could move that first error by 0.1 eV (6%) either way. Those are all in Si, SiGe, SiC or SiO₂, and no other material's, passivant's or step's energy was checked. In 162 cases drawn at random, a wider search from another seed found a top over 0.1 eV lower in r²SCAN for 11, by up to 1.05 eV (65% of its barrier). In 124 cases, VASP's r²SCAN barrier on the same structures differed by 0.01 eV on average (0.9%).", "conventions": "The reaction energy is the end's less the start's. Each is this route's own local minimum, with the reactants or the products side by side, and their lowest form can lie well under it. Atoms keep their numbers in the clean stack, but for added ones and the site's own H, which follow those, and z runs across the layers. Each near atom is given in one periodic image, so a bond may cross the cell's edge. An IAO charge is an atom's charge in our DFT code's intrinsic atomic orbitals.", "bonds_in_HSE06": {"broken": ["Hf49–O189", "Hf82–O136", "O189–H199"], "formed": ["Hf80–O147", "O136–H199"]}, "barrier_eV": {"HSE06": 0.27, "HISS": 0.35, "r²SCAN": 0.36, "RPBE": 0.32}, "reverse_barrier_eV": {"HSE06": 0.4, "HISS": 0.46, "r²SCAN": 0.39, "RPBE": 0.34}, "reaction_energy_eV": {"HSE06": -0.13, "HISS": -0.12, "r²SCAN": -0.03, "RPBE": -0.02}, "agreement_of_the_functionals": {"spread_of_the_barrier": "0.09 eV, or 33% of HSE06's barrier", "all_give_the_reaction_energy_one_sign": true}, "paths": {"HSE06": {"distance_along_it_angstrom": [0.0, 0.92, 1.88, 2.86, 3.87, 4.72, 5.67], "uncorrected_energy_eV": [0.0, 0.01, 0.12, 0.1, 0.08, 0.28, -0.12], "lengths_angstrom": {"Hf49–O189": [2.61, 2.73, 2.94, 3.31, 3.55, 3.74, 3.47], "Hf80–O147": [2.93, 2.93, 2.46, 2.36, 2.33, 2.42, 2.54], "Hf82–O136": [2.28, 2.29, 3.0, 3.35, 3.5, 3.48, 3.49], "O136–H199": [3.02, 2.91, 2.88, 2.38, 1.99, 1.23, 0.96], "O189–H199": [0.96, 0.96, 0.96, 0.96, 0.97, 1.17, 2.21]}}, "r²SCAN": {"distance_along_it_angstrom": [0.0, 0.94, 1.89, 2.97, 3.77, 4.71, 5.63], "uncorrected_energy_eV": [0.0, 0.01, 0.12, 0.19, 0.18, 0.38, -0.02], "lengths_angstrom": {"Hf49–O189": [2.52, 2.62, 2.99, 3.3, 3.48, 3.72, 3.46], "Hf80–O147": [2.87, 2.87, 2.69, 2.35, 2.32, 2.4, 2.47], "Hf82–O136": [2.26, 2.27, 2.45, 3.3, 3.46, 3.49, 3.51], "O136–H199": [3.06, 2.97, 2.5, 2.27, 2.03, 1.24, 0.97], "O189–H199": [0.96, 0.96, 0.96, 0.97, 0.97, 1.17, 2.21]}}}, "hydrogen's_vibrations_in_r²SCAN": {"moving_atoms_with_all_others_held": ["H199"], "harmonic_modes_per_cm": {"start": [453, 569, 3669], "top": ["850i", 1167, 1640], "end": [558, 727, 3600]}, "zero_point_energy_to_add_eV": {"barrier": {"H": -0.117, "D": -0.083}, "reverse_barrier": {"H": -0.129, "D": -0.091}, "reaction_energy": {"H": 0.012, "D": 0.009}}}, "rates": {"about": "Estimates as (kT/h) exp(−barrier/kT), with any zero-point term above, and with no entropy or tunnelling. They are for atoms that already lie as at that end, so the supply of a reactant isn't in them. A barrier under 0.15 eV has none, nor has a path with no top between its ends, or an end that is held or that lies over a dip. The isotope ratio is from the harmonic partition functions of the modes above. An error of 0.1 eV is a factor of 18 at 125 °C, and of 6 at 400 °C.", "forward at 125 °C": {"log10_per_second": {"HSE06": 11.0, "HISS": 10.0, "r²SCAN": 9.8, "RPBE": 10.3}, "spread_in_decades": 1.2, "rate_over_that_with_D_for_every_moving_H": 3.4}, "forward at 400 °C": {"log10_per_second": {"HSE06": 12.0, "HISS": 11.4, "r²SCAN": 11.3, "RPBE": 11.6}, "spread_in_decades": 0.7, "rate_over_that_with_D_for_every_moving_H": 2.4}, "reverse at 125 °C": {"log10_per_second": {"HSE06": 9.5, "HISS": 8.7, "r²SCAN": 9.6, "RPBE": 10.2}, "spread_in_decades": 1.5, "rate_over_that_with_D_for_every_moving_H": 3.6}, "reverse at 400 °C": {"log10_per_second": {"HSE06": 11.1, "HISS": 10.7, "r²SCAN": 11.2, "RPBE": 11.6}, "spread_in_decades": 0.9, "rate_over_that_with_D_for_every_moving_H": 2.4}}, "electrons_in_HSE06": {"gap of monolayer MoS₂, eV": 2.12, "start": {"iao_charges": {"H199": 0.36, "O189": -0.79, "O136": -0.84}}, "top": {"iao_charges": {"H199": 0.36, "O189": -0.81, "O136": -0.82}}, "end": {"iao_charges": {"H199": 0.36, "O189": -0.79, "O136": -0.77}}}, "ends_in_HSE06": {"start": [{"atom": "H199", "bonds_angstrom": {"O189": 0.958}}, {"atom": "O189", "bonds_angstrom": {"H199": 0.958, "Hf81": 2.167, "Hf82": 2.283, "Hf49": 2.605}, "bond_angles_degrees": [87.5, 92.5, 99.1, 120.0, 123.4, 125.4]}, {"atom": "O136", "bonds_angstrom": {"Hf81": 2.134, "Hf76": 2.141, "Hf82": 2.279}, "bond_angles_degrees": [88.4, 104.9, 135.1]}], "end": [{"atom": "H199", "bonds_angstrom": {"O136": 0.961}}, {"atom": "O189", "bonds_angstrom": {"Hf81": 1.977, "Hf82": 1.985}, "bond_angles_degrees": [103.4]}, {"atom": "O136", "bonds_angstrom": {"H199": 0.961, "Hf76": 2.079, "Hf81": 2.245}, "bond_angles_degrees": [108.7, 108.9, 130.6]}]}, "near_atoms_in_HSE06_angstrom": {"start": {"H199": [-2.29, -0.02, 0.41], "O189": [-2.19, 0.11, -0.54], "O136": [0.44, 0.04, -0.88], "Hf81": [-1.01, -1.3, -1.69], "Hf82": [-0.93, 1.77, -1.46], "S16": [1.22, 1.23, 2.32], "S44": [-0.38, -1.55, 2.32], "O142": [-1.23, 0.3, -2.93], "Hf76": [2.32, -0.7, -1.56], "O146": [0.88, 2.7, -1.4], "O147": [0.8, -1.89, -2.37], "S47": [-1.97, 1.24, 2.35], "O97": [-2.02, -2.75, -0.58], "H198": [-1.65, -3.54, -0.18], "S14": [2.79, -1.54, 2.34], "Mo48": [-0.37, 0.29, 3.84], "O131": [-3.12, 2.11, -1.64], "O135": [3.14, 1.25, -2.17], "O96": [-3.35, -1.46, -2.32], "O140": [3.13, -2.5, -0.96], "O125": [-1.45, 3.85, -0.62], "S37": [-3.57, -1.53, 2.33], "Hf80": [-0.14, -0.47, -4.75], "Hf49": [-4.14, 0.5, -2.23], "H195": [-5.37, -1.55, 0.25], "O109": [-5.55, 1.04, -0.67]}, "top, those over 0.1 Å from the start": {"H199": [0.0, 0.0, 0.0], "O189": [-1.1, 0.34, -0.2], "O136": [0.93, -0.7, -0.39], "Hf81": [-0.81, -1.23, -1.59], "Hf82": [-1.03, 1.97, -1.44], "S16": [1.07, 1.17, 2.34], "S44": [-0.52, -1.61, 2.35], "O142": [-1.06, 0.37, -2.8], "Hf76": [2.54, -0.73, -1.59], "O147": [0.87, -1.56, -2.71], "S47": [-2.13, 1.17, 2.36], "O97": [-1.93, -2.72, -0.61], "H198": [-1.54, -3.46, -0.13], "S14": [2.66, -1.61, 2.34], "Mo48": [-0.52, 0.23, 3.86], "O131": [-3.14, 2.04, -1.43], "O96": [-3.27, -1.31, -2.19], "O140": [3.27, -2.53, -1.05], "O125": [-1.45, 3.99, -0.67], "S37": [-3.7, -1.59, 2.34], "Hf80": [-0.06, -0.46, -4.66]}, "end, those over 0.1 Å from the start": {"H199": [0.72, -0.07, 0.36], "O189": [-1.34, 0.34, -0.31], "O136": [0.95, -0.68, -0.34], "Hf81": [-0.9, -1.15, -1.52], "Hf82": [-1.06, 1.96, -1.43], "S16": [1.05, 1.14, 2.35], "S44": [-0.54, -1.64, 2.35], "O142": [-1.02, 0.4, -2.84], "Hf76": [2.59, -0.73, -1.61], "O147": [0.86, -1.57, -2.58], "S47": [-2.14, 1.14, 2.37], "H198": [-1.54, -3.47, -0.14], "S14": [2.65, -1.64, 2.35], "Mo48": [-0.54, 0.2, 3.87], "O131": [-3.16, 2.11, -1.51], "O96": [-3.24, -1.29, -2.19], "O140": [3.29, -2.53, -1.04], "O125": [-1.46, 4.0, -0.66], "S37": [-3.71, -1.62, 2.35], "Hf80": [-0.06, -0.44, -4.66], "Hf49": [-4.18, 0.57, -2.3], "H195": [-5.33, -1.42, 0.2]}}, "run_times": ["r²SCAN relaxation in our DFT code (198 atoms): 98 s on 16 vCPUs (AMD EPYC).", "r²SCAN single point with a search for lower states in our DFT code, 4 runs (198 atoms): 454 to 1,126 s each on 16 vCPUs (AMD EPYC, Intel Xeon).", "sketches of the reaction's routes from a model of springs: 4 s on 2 vCPUs (AMD EPYC).", "searches for saddles and their ends with a learned potential, and not DFT (198 atoms): 18 s on one shared H100.", "r²SCAN single point in our DFT code, 3 runs (198 atoms): 110 to 129 s each on 16 vCPUs (AMD EPYC 9755, Intel Xeon).", "r²SCAN relaxation of a reaction's end in our DFT code, 4 runs (198 atoms): 189 to 305 s each on 16 vCPUs (AMD EPYC, Intel Xeon).", "r²SCAN elastic band in our DFT code (198 atoms): 1,708 s on 16 vCPUs (Intel Xeon).", "HSE06 relaxation in our DFT code (198 atoms): 648 s on 16 vCPUs (AMD EPYC).", "HSE06 single point with a search for lower states in our DFT code (198 atoms): 58 s on one H200.", "HSE06 relaxation of a reaction's end in our DFT code, 2 runs (198 atoms): 704 to 1,368 s each on 16 vCPUs (AMD EPYC, Intel Xeon).", "HSE06 elastic band in our DFT code (198 atoms): 2,260 s on 32 vCPUs (AMD EPYC).", "HSE06 single point with a search for lower states in our DFT code (198 atoms): 1,513 s on 32 vCPUs (Intel Xeon).", "HSE06 single point with a search for lower states in our DFT code, 2 runs (198 atoms): 57 to 58 s each on one H100.", "HISS single point with a search for lower states in our DFT code, 3 runs (198 atoms): 1,521 to 2,486 s each on 32 vCPUs (AMD EPYC, Intel Xeon).", "HISS single point with a search for lower states in our DFT code (198 atoms): 92 s on one H100.", "RPBE single point with a search for lower states in our DFT code, 4 runs (198 atoms): 147 to 717 s each on 16 vCPUs (AMD EPYC, Intel Xeon).", "r²SCAN displacements of hydrogen in our DFT code, 3 runs (198 atoms): 193 to 739 s each on 16 vCPUs (AMD EPYC, Intel Xeon)."]}